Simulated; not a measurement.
{"material": "amorphous Si₃₃Se₆₇", "family": "selector and phase-change alloys", "design": {"base": "Se", "second": "Si", "second_percent": 33, "third": null, "third_percent": 0, "fourth": null, "fourth_percent": 0}, "nominal_atomic_percent": {"Se": 67.0, "Si": 33.0}, "method": "One cell of this glass, which learned potentials quenched from the melt and DFT then relaxed. One cell's values scatter about the glass's. The melts were cooled under a load, which was chosen to bring six trial glasses near their measured densities. So fast a quench leaves more disorder than a real glass has, and the composition may really crystallise or unmix. VASP then calculated the cells in r²SCAN+rVV10 at one k-point, without spin. A cell counts as relaxed if no force is over 0.15 eV/Å. A learned potential proposes how the ions follow a strain or a field, and directions in which it slides are pinned. That can leave one cell's modulus a fifth too high. The moduli are Voigt's averages, an upper bound. Neighbours are counted within 0.4 Å of the sum of their covalent radii but not across four-membered rings, and their means are over the atoms. The mean bond length averages each kind of bond's median. The formation energy is from the elements' crystals and molecules, whose runs had their own cutoff and k-meshes, with no correction. The electrons' responses are plain r²SCAN's. The spectrum is of independent electrons on a finer mesh, with the empty bands raised by HSE06's shift. Tauc's line is fitted where α is 100,000 to 400,000 per cm. The index is at 1550 nm, from that spectrum alone. The index leaves out the defects' absorption, below the Tauc gap or under 0.25 eV in r²SCAN. A nearly gapless cell's index can be a fifth from the others'.", "check_against_measurements": {"summary": "Against measurements on chalcogenide films and glasses, this method's mean error, and its root-mean-square error in a change, were: density 3% low and 4% (32 cases, and 1 with no value); Young's modulus 14% low and 20% (32 cases); index 7% high and 11% (18 cases); dielectric constant κ 4% high and 24% (8 cases, and 2 with no value); Tauc gap 22% low and 29% (27 cases). Over amorphous materials of all sorts, they were 1% high and 2% for 50 bond lengths, and 1% high and 13% for 53 coordination numbers. Between like materials the Tauc gap did no better than predicting no change. There were too few cases to judge dielectric constant κ. No formation energy or thermal conductivity was compared.", "properties": {"density": {"bar": "met", "least_change_taken_as_resolved": "10%"}, "Young's modulus": {"bar": "missed, with an error in a change of 20%, against a bar of 13% and 44% for predicting no change", "least_change_taken_as_resolved": "22%"}, "refractive index": {"bar": "missed, with an error in a change of 11%, against a bar of 3.5% and 22% for predicting no change", "least_change_taken_as_resolved": "13%"}, "mean bond length": {"bar": "missed, with an error in a change of 2.7% among films, against a bar of 2% and 22% for predicting no change", "least_change_taken_as_resolved": "4%"}, "mean coordination number": {"bar": "missed, with an error in a change of 13% (15% among films), against a bar of 10% and 69% for predicting no change", "least_change_taken_as_resolved": "17%"}}, "failed": {"Tauc gap, between like materials": "an error in a change of 29%, against a bar of 9% and 24% for predicting no change"}}, "atoms_in_the_cell": {"Se": 67, "Si": 33}, "density_g_per_cm3": 3.286, "youngs_modulus_gpa": 14.562, "mean_coordination": 2.66, "mean_bond_length_angstrom": 2.289, "formation_energy_ev_per_atom": -0.428, "bulk_modulus_gpa": 11.311, "shear_modulus_gpa": 5.664, "failures": [], "structure_from_the_learned_potential": {"cubic_cell_side_angstrom": 14.523, "positions_angstrom": {"Se": [[14.345, 8.762, 14.275], [3.874, 12.387, 6.624], [8.069, 4.838, 12.401], [4.986, 7.029, 4.715], [8.553, 0.78, 4.882], [5.266, 2.351, 2.445], [3.59, 7.383, 8.232], [1.195, 12.449, 4.018], [2.391, 4.827, 10.566], [13.731, 5.356, 2.578], [10.667, 12.813, 3.127], [5.409, 1.938, 6.425], [11.011, 7.044, 0.338], [11.338, 10.132, 13.125], [2.567, 4.8, 3.214], [1.082, 2.208, 1.036], [12.39, 6.643, 11.57], [10.702, 2.593, 11.031], [2.493, 1.483, 4.326], [13.809, 3.665, 10.662], [8.268, 0.783, 1.413], [5.588, 3.383, 9.737], [6.999, 6.89, 9.368], [12.654, 3.957, 13.811], [7.954, 11.379, 5.137], [8.224, 7.976, 6.307], [8.012, 8.497, 12.562], [14.456, 6.937, 8.186], [5.188, 10.095, 10.232], [10.044, 13.689, 10.248], [1.979, 9.11, 5.334], [10.791, 13.191, 6.795], [7.477, 4.662, 4.314], [5.558, 13.668, 3.772], [7.588, 1.15, 11.914], [4.708, 6.877, 12.016], [1.305, 2.909, 7.465], [4.943, 10.208, 14.027], [1.304, 8.304, 11.31], [1.987, 5.521, 14.31], [7.328, 12.109, 12.275], [12.574, 9.907, 9.718], [10.165, 4.102, 2.059], [4.985, 13.957, 0.066], [13.499, 0.357, 9.096], [10.367, 13.243, 13.937], [13.796, 0.606, 5.299], [12.042, 3.049, 7.403], [13.519, 0.494, 13.059], [10.792, 6.742, 8.58], [4.778, 3.115, 13.149], [4.617, 10.671, 3.64], [7.022, 13.528, 8.004], [11.34, 9.588, 6.017], [13.617, 12.148, 0.983], [2.399, 1.34, 10.747], [0.152, 11.856, 12.029], [8.62, 2.337, 8.245], [2.718, 8.293, 1.794], [8.923, 10.57, 8.765], [12.215, 1.015, 1.786], [2.105, 13.72, 7.443], [5.548, 5.898, 1.076], [7.666, 11.554, 1.483], [8.37, 7.548, 2.563], [1.467, 10.489, 8.642], [11.107, 5.927, 4.933]], "Si": [[9.345, 5.689, 3.499], [5.015, 7.848, 9.944], [9.391, 13.173, 5.004], [1.407, 14.292, 5.344], [9.087, 1.237, 10.195], [2.838, 11.201, 4.964], [6.491, 6.357, 3.114], [12.355, 8.102, 13.339], [9.156, 10.037, 6.544], [3.311, 6.134, 1.529], [7.432, 0.925, 6.877], [3.632, 8.64, 3.825], [6.587, 3.196, 11.759], [12.381, 2.321, 9.543], [13.503, 2.046, 0.2], [1.036, 4.414, 1.556], [6.341, 10.047, 12.209], [4.747, 1.174, 4.354], [6.965, 6.682, 11.636], [9.2, 13.231, 1.391], [3.779, 3.124, 11.104], [9.164, 12.785, 8.368], [6.084, 0.309, 1.872], [12.398, 13.924, 0.194], [0.199, 10.162, 10.512], [6.235, 12.066, 14.275], [10.456, 7.528, 6.434], [13.879, 1.72, 7.268], [1.245, 3.048, 9.75], [13.461, 10.778, 13.688], [12.686, 7.666, 9.492], [1.631, 8.244, 9.059], [11.987, 5.129, 1.105]]}}, "structure_relaxed_by_dft": {"cubic_cell_side_angstrom": 14.647, "positions_angstrom": {"Se": [[14.419, 8.84, 14.381], [3.979, 12.424, 6.708], [8.065, 4.856, 12.452], [5.039, 7.064, 4.728], [8.622, 0.754, 4.924], [5.332, 2.337, 2.416], [3.586, 7.579, 8.348], [1.294, 12.535, 4.133], [2.397, 4.892, 10.579], [13.862, 5.436, 2.496], [10.765, 12.925, 3.187], [5.457, 1.917, 6.41], [11.083, 7.072, 0.295], [11.387, 10.199, 13.281], [2.575, 4.833, 3.184], [1.071, 2.295, 0.938], [12.494, 6.715, 11.667], [10.775, 2.605, 11.066], [2.538, 1.484, 4.333], [13.885, 3.717, 10.72], [8.368, 0.767, 1.451], [5.592, 3.405, 9.779], [6.967, 6.961, 9.466], [12.657, 3.936, 13.926], [8.034, 11.471, 5.186], [8.313, 8.061, 6.406], [8.065, 8.495, 12.664], [14.598, 7.092, 8.291], [5.226, 10.191, 10.414], [10.08, 13.836, 10.298], [2.03, 9.167, 5.365], [10.87, 13.293, 6.845], [7.557, 4.711, 4.325], [5.597, 13.773, 3.759], [7.62, 1.171, 11.936], [4.705, 6.938, 12.138], [1.295, 2.894, 7.55], [5.079, 10.29, 14.213], [1.291, 8.435, 11.431], [2.064, 5.599, 14.399], [7.49, 12.118, 12.421], [12.646, 9.991, 9.876], [10.28, 4.172, 2.104], [5.134, 14.056, 0.03], [13.62, 0.359, 9.225], [10.48, 13.365, 14.105], [13.996, 0.507, 5.417], [12.15, 2.968, 7.435], [13.616, 0.485, 13.202], [10.963, 6.798, 8.63], [4.787, 3.125, 13.195], [4.713, 10.71, 3.727], [7.085, 13.653, 8.02], [11.41, 9.686, 6.083], [13.693, 12.223, 1.011], [2.372, 1.406, 10.843], [0.055, 11.965, 12.186], [8.642, 2.37, 8.28], [2.787, 8.354, 1.816], [8.97, 10.709, 8.827], [12.366, 1.006, 1.824], [2.295, 13.885, 7.5], [5.607, 5.937, 1.098], [7.77, 11.672, 1.531], [8.431, 7.599, 2.581], [1.422, 10.683, 8.789], [11.155, 5.98, 5.014]], "Si": [[9.429, 5.757, 3.526], [5.01, 7.953, 10.082], [9.462, 13.275, 5.052], [1.524, 14.41, 5.418], [9.137, 1.276, 10.233], [2.929, 11.258, 5.049], [6.553, 6.404, 3.133], [12.428, 8.168, 13.445], [9.225, 10.138, 6.614], [3.367, 6.19, 1.529], [7.482, 0.934, 6.901], [3.689, 8.693, 3.859], [6.595, 3.206, 11.797], [12.482, 2.327, 9.605], [13.585, 2.065, 0.2], [1.056, 4.493, 1.501], [6.432, 10.097, 12.362], [4.797, 1.164, 4.333], [6.959, 6.718, 11.73], [9.309, 13.347, 1.442], [3.778, 3.18, 11.15], [9.225, 12.923, 8.415], [6.172, 0.29, 1.873], [12.515, 14.029, 0.228], [0.147, 10.286, 10.649], [6.374, 12.154, 14.415], [10.551, 7.614, 6.504], [14.017, 1.665, 7.362], [1.212, 3.106, 9.835], [13.507, 10.858, 13.835], [12.809, 7.756, 9.6], [1.626, 8.425, 9.175], [12.079, 5.175, 1.08]]}}, "run_times": ["melt and quench on a learned NEP in LAMMPS, and an anneal on PET-MAD-S 1.6, 6 runs (100 atoms): 668 to 1,056 s each on 4 vCPUs (AMD EPYC, Intel Xeon).", "r²SCAN+rVV10 relaxation in VASP, 6 runs (100 atoms): 309 to 1,628 s each on 16 vCPUs (AMD EPYC, Intel Xeon).", "r²SCAN response to a field in VASP, 4 runs (100 atoms): 985 to 1,423 s each on 16 vCPUs (AMD EPYC, Intel Xeon).", "r²SCAN+rVV10 force constants in VASP, 4 runs (100 atoms): 311 to 837 s each on 16 vCPUs (AMD EPYC, Intel Xeon).", "r²SCAN+rVV10 elastic constants in VASP, 4 runs (100 atoms): 772 to 1,144 s each on 16 vCPUs (Intel Xeon).", "HSE06 levels in VASP, 4 runs (100 atoms): 134 to 323 s each on 16 vCPUs (AMD EPYC, Intel Xeon).", "r²SCAN optical spectrum in VASP, 4 runs (100 atoms): 354 to 508 s each on 16 vCPUs (Intel Xeon).", "r²SCAN+rVV10 elastic constants in VASP, with no result, 2 runs: 882 to 1,124 s each on 16 vCPUs (AMD EPYC, Intel Xeon)."]}